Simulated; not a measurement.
{"formula": "ScHfRh", "space_group": "P4/nmm", "property": "magnetic ground state among collinear orders", "method": {"name": "r²SCAN", "program": "dft", "known_error": "On metals with no moment on V to Ni or in an f shell in our tests, it told rightly whether a magnet has a net moment or is an antiferromagnet in 4 of 7, gave moments to 7 of 18 that have no magnetic order, and made weak magnets' moments several times too large. Its competing phases and elements may have used any of our builds. Put on one zero, their energies agreed within 0.13 meV per atom in nine of ten, but about one magnetic run in fifty ended in another state."}, "notes": ["The moments are spins alone, and a site's is that within a sphere whose radius is about 0.4 of its atom's shortest bond.", "The values with spin–orbit coupling rest on a further run, with no atom moved and the spins started along c. All the others leave it out.", "The polarisation is averaged over about 0.1 eV.", "r²SCAN can give a metal moments that are too large, or that the real one lacks, and can choose the wrong order."], "caution": "Some of these results are doubtful; see the notes after them.", "values": {"magnetic_order": "ferromagnetic", "kind_of_order_is_decided_in_this_method": true, "net_moment_μB_per_formula_unit": 0.68, "magnetisation_T": 0.14, "site_moments_μB": {"Sc": 0.34, "Rh": 0.13}, "spin_polarisation_at_fermi_level_percent": 27, "with_spin_orbit": {"sizes_of_spin_moments_μB": {"Sc": 0.35}, "net_spin_moment_μB_per_formula_unit": 0.7}, "without_it_on_the_same_k_points": {"sizes_of_spin_moments_μB": {"Sc": 0.35}, "net_spin_moment_μB_per_formula_unit": 0.7}, "list_of_orders": [{"order": "parallel spins", "energy_meV_per_magnetic_atom": 0}, {"order": "spins opposed in none of the Sc–Sc pairs at 3.22 Å and all at 8.77 Å", "energy_meV_per_magnetic_atom": 5.3}, {"order": "spins opposed in half of the Sc–Sc pairs at 3.22 Å and half at 8.77 Å (0.2 μB on Sc)", "energy_meV_per_magnetic_atom": 36}, {"order": "spins opposed in 1/4 of the Sc–Sc pairs at 3.22 Å and 1/4 at 8.77 Å (0.2 μB on Sc)", "energy_meV_per_magnetic_atom": 58}]}, "structure": {"origin_choice": 2, "cell": {"a": 3.251, "c": 10.724}, "sites": [["Sc", "2c", 0.25, 0.25, 0.1053], ["Hf", "2c", 0.25, 0.25, 0.4053], ["Rh", "2c", 0.25, 0.25, 0.7456]], "relaxed_in": "r²SCAN", "starting_structure": "a calculated one from the Alexandria database"}, "ground_state": {"method": "r²SCAN", "program": "dft", "energy_above_hull_meV_per_atom": 61}, "notes_on_the_results": {"notes": ["By their coarse meshes of k-points, the list's energies can be several meV off.", "This is the lowest state found from eight collinear starts. The list's distances and energies, per Sc, are from rougher runs with fewer k-points, on the structure relaxed from parallel spins. With the full k-points, and relaxed only where that promised a gain, the best other state lies 5.7 meV per Sc higher. The list leaves out the state without moments, which lies at +109."]}}